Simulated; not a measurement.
{"formula": "SrRhIr", "space_group": "Imma", "property": "electric field gradients and quadrupole couplings", "method": {"name": "r²SCAN", "program": "dft", "known_error": "These runs use's own PAW data, which differ from the ground state's."}, "notes": ["The gradients are for atoms at rest. Vzz is the tensor's principal value of largest size. A coupling is the size of eQVzz/h, for the isotope's tabulated quadrupole moment Q (Stone, IAEA, INDC(NDS)-0833, 2021).", "Spin–orbit coupling is left out, which can move the gradients at and beside Ir. In our tests it moved some heavy elements' by next to nothing, and Bi's in Bi₂Se₃ by over half."], "caution": "Some of these results are doubtful; see the notes after them.", "values": {"sites": {"Sr": {"Vzz_1e21_V_per_m2": -1.32, "asymmetry": 0.57, "isotope": "87Sr", "quadrupole_coupling_size_MHz": 9.73, "highest_NQR_line_MHz": 1.58}, "Rh": {"Vzz_1e21_V_per_m2": -4.36, "asymmetry": 0.41}, "Ir": {"Vzz_1e21_V_per_m2": -12.4, "asymmetry": 0.2, "Vzz_axis": "at 47° to its shortest bond (to Ir)", "isotope": "191Ir", "quadrupole_coupling_size_MHz": 246, "highest_NQR_line_MHz": 124}}}, "structure": {"cell": {"a": 5.288, "b": 5.53, "c": 7.788}, "sites": [["Sr", "4e", 0, 0.25, 0.6239], ["Rh", "4a", 0, 0, 0], ["Ir", "4c", 0.25, 0.25, 0.25]], "relaxed_in": "r²SCAN", "starting_structure": "a calculated one from the Alexandria database"}, "ground_state": {"method": "r²SCAN", "program": "dft", "energy_above_hull_meV_per_atom": 16, "magnetic_order": "none"}, "notes_on_the_results": {"notes": ["By Löwdin's projections in the DFT code, Ir's d orbitals hold 7.95 electrons, and dxy + dx²−y² − (dxz + dyz)/2 − dz² is +0.30, with z along the axis of Vzz. These counts move charge from anions to cations, so they compare only between sites with like neighbours, and to about 0.03 electron. A positive imbalance makes Vzz more positive, but uneven p orbitals, which aren't counted, often outweigh it.", "The gradient at Ir is less sure than the known error says.", "At Sr and Rh, a coarser mesh of k-points may change the gradient by up to a quarter, or by 0.04 × 10²¹ V/m² where it is small."]}, "run_times": {"this_property": ["r²SCAN single point with electric field gradients (6 atoms, 3,456 k-points): 4.7 min on 4 vCPUs (Intel Xeon).", "r²SCAN single point with electric field gradients on a coarser k-mesh as a check (6 atoms, 1,536 k-points): 29 s on 4 vCPUs (Intel Xeon).", "r²SCAN single point (6 atoms, 10×10×10 k-mesh): 35 s on 4 vCPUs (AMD EPYC).", "Together these used 23 vCPU-minutes."]}}